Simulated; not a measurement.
{"formula": "C7H17EuO11", "space_group": "P-1", "property": "vacancy", "of": {"defect": "O vacancy", "charge": 0}, "method": {"name": "r²SCAN+rVV10 supercell, relaxed in a fixed cell", "program": "dft", "known_error": "In 25 pure metals the vacancy's energy was 0.3 eV from the measured one on average and up to 1.1 eV off, and O's in twelve oxides 0.8 eV and up to 1.9; no alloy or metallic compound was checked, and of magnetic compounds only two oxides, whose O vacancies were 0.3 and 0.9 eV too high."}, "notes": ["Only the neutral defect was calculated, though in a crystal with a gap a charged one may cost less.", "An element's sites are numbered in the order in which the structure lists them.", "The remaining notes are on the crystal's structure and ground state.", "r²SCAN puts Eu's filled 4f levels too high, which narrows the gap of a compound of divalent Eu or closes it, and its volume can be 5% too small. It also binds trivalent Eu too weakly, by about 0.6 eV for each Eu atom beyond its usual error, in our test against measurement.", "Beside the open 4f shell of trivalent Ce, Eu or Yb, the gap in r²SCAN+rVV10 usually opens at the 4f levels, and was 4 to 8 times too narrow in our tests on five oxides.", "r²SCAN+rVV10 can choose the wrong magnetic order, or give one to a crystal that really has none."], "caution": "The crystal's structure or ground state is in some doubt; see the notes after the results.", "structure": {"cell": {"a": 8.046, "b": 8.876, "c": 9.813, "alpha": 86.13, "beta": 72.54, "gamma": 67.62}, "sites": [["Eu", "2i", 0.0689, 0.2869, 0.0979], ["H", "2i", 0.0816, 0.5178, 0.619], ["H", "2i", 0.0936, 0.3444, 0.4095], ["H", "2i", 0.0681, 0.795, 0.448], ["H", "2i", 0.1533, 0.955, 0.4098], ["H", "2i", 0.2046, 0.9333, 0.9886], ["H", "2i", 0.2107, 0.2233, 0.587], ["H", "2i", 0.224, 0.5444, 0.2838], ["H", "2i", 0.244, 0.0401, 0.8597], ["H", "2i", 0.3451, 0.2954, 0.4716], ["H", "2i", 0.3379, 0.8314, 0.1645], ["H", "2i", 0.3564, 0.8523, 0.6766], ["H", "2i", 0.3836, 0.6708, 0.709], ["H", "2i", 0.413, 0.5271, 0.1318], ["H", "2i", 0.4089, 0.2239, 0.2237], ["H", "2i", 0.4329, 0.6107, 0.4052], ["H", "2i", 0.4824, 0.1002, 0.0984], ["H", "2i", 0.4647, 0.7981, 0.3711], ["C", "2i", 0.039, 0.0302, 0.7], ["C", "2i", 0.1171, 0.8679, 0.363], ["C", "2i", 0.1509, 0.6539, 0.1011], ["C", "2i", 0.2757, 0.6134, 0.1961], ["C", "2i", 0.298, 0.7581, 0.2529], ["C", "2i", 0.3547, 0.3865, 0.7912], ["C", "2i", 0.4579, 0.6946, 0.3219], ["O", "2i", 0.0119, 0.3726, 0.3469], ["O", "2i", 0.0185, 0.9117, 0.77], ["O", "2i", 0.0738, 0.5568, 0.0896], ["O", "2i", 0.1248, 0.7798, 0.0298], ["O", "2i", 0.1853, 0.0626, 0.6791], ["O", "2i", 0.2153, 0.3206, 0.5324], ["O", "2i", 0.2576, 0.0176, 0.9556], ["O", "2i", 0.263, 0.5381, 0.7878], ["O", "2i", 0.306, 0.2949, 0.8841], ["O", "2i", 0.3647, 0.1774, 0.1604], ["O", "2i", 0.4528, 0.7433, 0.6746]], "relaxed_in": "r²SCAN+rVV10", "starting_structure": "a measured one from the Crystallography Open Database"}, "values": {"formation_energy_with_its_atom_put_in_its_element_eV": null, "element_as": null, "change_of_net_moment_muB": null}, "ground_state": {"method": "r²SCAN+rVV10", "program": "dft", "energy_above_hull_meV_per_atom": 60, "magnetic_order": "ferromagnetic", "kind_of_order_is_decided_in_this_method": false}, "notes_on_the_results": {"notes": ["Its energy isn't settled. Of the 87 atoms over 5.0 Å away, it moves 2 by more than the 0.5 Å that is allowed. The largest such move is H's 0.73 Å, so the supercell may be too small for it, or the crystal unstable. The electrons or holes that it frees crowd the bands of so small a supercell, which can make its energy far too high. In a supercell of 144 atoms that repeats every 9.4 Å, the calculation gave −30.12 eV for the vacancy on O10, against O₂ molecules. That is after 32.36 eV was taken off, by an estimate, for electrons or holes that crowd the bands. The cell's net moment changed by +2.00 μB. A lone vacancy's energy in this crystal may be very different, so nothing here counts as a value. A learned potential (PET-OMat) gave DFT its first guess.", "The remaining notes are on the crystal's structure and ground state.", "Its Eu has a moment of about 6 μB, which marks it as trivalent, or nearly so. The real trivalent ion has no moment in its ground state, since its orbital moment, which is left out here, cancels its spin. r²SCAN+rVV10 also puts its one empty majority-spin 4f level at or just above the Fermi level, which closes any real gap or makes it far too narrow.", "The magnetic order is undecided, since the lowest states are too close to rank with confidence."]}, "run_times": {"this_property": ["Choice of a supercell: 1 s on 16 vCPUs (Intel Xeon).", "The learned potential PET-OMat, relaxations of a supercell with a vacancy (143 atoms, 11 defect positions): 20 min on 16 vCPUs (AMD EPYC).", "r²SCAN+rVV10 relaxation in a fixed cell, 12 runs (12 k-points, spin-polarised): from 2.2 min (143 atoms, 7 steps) to 6.5 min (143 atoms, 14 steps) on 16 vCPUs, summing to 45 min.", "r²SCAN+rVV10 single point, 10 runs (spin-polarised): from 28 s (72 atoms, 24 k-points) to 4.2 min (143 atoms, 36 k-points) on 16 vCPUs (AMD EPYC), summing to 17 min.", "Together these used 22 vCPU-hours.", "Its runs, timed or not, include those on the perfect crystal, but not any shared ones behind its element's energy."]}}